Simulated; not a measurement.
{"formula": "Ca4Zn3Ge", "space_group": "R-3m", "property": "orbital make-up of the electronic states", "method": {"name": "r²SCAN, with Löwdin's projections of the states", "program": "our DFT code", "known_error": "In our tests on 61 crystals, our DFT code and VASP agreed within 0.05 eV on a centre and 1 point on a share nine times in ten, but another choice of orbitals often changes a share by 10 to 60% of itself, and typically moves a centre by 0.1 eV, or by 0.3 for an early metal's d and 0.7 for a metal's p."}, "notes": ["Our DFT code projects the states on free atoms' orbitals, made orthogonal by Löwdin's method, and our own script averages over energy, so counts and shares are approximate.", "A shell's centre is the mean energy of the middle 80% of its filled states, over all its element's atoms, and its marks are the means around their 10% and 90% points. Its count includes its share of the bonds, so a formally empty shell has one too.", "In our tests against measurement (in arXiv:1505.05245 and arXiv:2007.11150), r²SCAN put the d states of Zn and Cd 1.6 to 3.2 eV too high.", "Energies are from the Fermi level, and states are counted down to −17 eV. A shell may have gaps between its marks, so its centre is a mean and needn't be a level. Weight in a distant band can pull a mark far out, and the centre too.", "Densities of states are of both spins, and are converged to about 5%, except beside narrow peaks and in dips. Those at the Fermi level are averaged over about 0.1 eV, so beside a steep edge they take in its tail.", "The empty d shell of Ca is projected on for the shares, and not for the counts.", "The d shell of Ca is wide enough to take in part of the neighbours' states, so its weight at the Fermi level can be too high."], "caution": "Some of these results are doubtful; see the notes after them.", "values": {"filled_shells": {"Zn 3d": {"electrons_per_atom": 10.0, "centre_eV": -7.24, "lower_mark_eV": -7.4, "upper_mark_eV": -7.0}, "Ge 4s": {"electrons_per_atom": 1.8, "centre_eV": -8.03, "lower_mark_eV": -8.4, "upper_mark_eV": -5.2}, "Ge 4p": {"electrons_per_atom": 4.2, "centre_eV": -1.65, "lower_mark_eV": -3.4, "upper_mark_eV": -0.8}}, "states_at_the_fermi_level_per_eV_per_atom": 0.65, "mean_states_per_eV_per_atom_in_ranges_from_the_fermi_level": {"−1.5 to 0 eV": 0.55, "−0.3 to 0 eV": 0.72, "0 to 0.3 eV": 0.55, "0 to 1.5 eV": 0.44}, "shares_at_the_fermi_level_percent": {"Ca 3d": 48, "Ge 4p": 10, "the rest": 41}, "states_at_the_fermi_level_per_eV_per_atom_of_its_element": {"Ca 3d": 0.62, "Zn 3d": 0.006, "Ge 4s": 0.021, "Ge 4p": 0.54}}, "structure": {"cell": {"a": 5.131, "c": 25.344}, "sites": [["Ca", "6c", 0, 0, 0.1272], ["Ca", "6c", 0, 0, 0.3776], ["Zn", "3a", 0, 0, 0], ["Zn", "6c", 0, 0, 0.2564], ["Ge", "3b", 0, 0, 0.5]], "relaxed_in": "r²SCAN", "starting_structure": "a calculated one from the Alexandria database"}, "ground_state": {"method": "r²SCAN", "program": "our DFT code", "energy_above_hull_meV_per_atom": 99, "magnetic_order": "none"}, "notes_on_the_results": {"notes": ["Within 1.5 eV of the Fermi level the density of states, per eV and atom and averaged over about 0.1 eV, is highest (1.08) at −1.45 eV. It stays above half of that from −1.63 to −1.18 eV, which reaches beyond those 1.5 eV. Within 1.5 eV of the Fermi level it is lowest (0.23) at +0.45 eV.", "The rest of the states lies in shells that aren't named, such as most elements' outer s, or in no orbital, as between the atoms. At the Fermi level it is so large that the named shells are a poor description. Most metals' empty p shells aren't projected on, so their neighbours' counts and shares take in part of that weight."]}, "run_times": {"this_property": ["Our DFT code, r²SCAN single point with density of states, 2 runs (8 atoms, 8×8×8 k-mesh, 15×15×15 k-mesh for the density of states): 23 to 31 s each on 16 vCPUs (AMD EPYC).", "Of these, the runs added for the analysis of the shells (methods run: r²SCAN) used 8.3 vCPU-minutes.", "Of these, the runs added for the analysis of the Fermi level (methods run: r²SCAN) used 6.1 vCPU-minutes.", "A calculation may also rest on runs that weren't added for it."]}}